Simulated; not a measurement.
{"material": "amorphous Si₇₄K₂₆ oxide", "family": "silicate glasses and oxynitrides", "design": {"base": "Si", "second": "K", "second_percent": 26, "third": null, "third_percent": 0, "fourth": null, "fourth_percent": 0, "nitrogen": 0}, "nominal_atomic_percent": {"K": 9.96, "O": 61.69, "Si": 28.35}, "method": "One cell of this glass, which learned potentials quenched from the melt and DFT then relaxed. One cell's values scatter about the glass's. Springs kept the hot anions from pairing. So fast a quench leaves more disorder than a real glass has, and the composition may really crystallise or unmix. VASP then calculated the cells in r²SCAN+rVV10 at one k-point, without spin. A cell counts as relaxed if no force is over 0.15 eV/Å. A learned potential proposes how the ions follow a strain or a field, and directions in which it slides are pinned. That can leave one cell's modulus a fifth too high. The moduli are Voigt's averages, an upper bound. Neighbours are counted within 1.32 times the cation's usual distance to its three nearest anions, and their means are over the cations. The mean bond length averages each kind of bond's median. The formation energy is from the elements' crystals and molecules, whose runs had their own cutoff and k-meshes, with no correction. The electrons' responses are plain r²SCAN's. The spectrum is of independent electrons on a finer mesh, with the empty bands raised by HSE06's shift. Tauc's line is fitted where α is 30,000 to 200,000 per cm, and no gap is given where it ends well below the cells' lowest transitions. The index is at 633 nm, from ε∞ in a finite field, with that spectrum's dispersion.", "check_against_measurements": {"summary": "Against measurements on dense films and bulk glasses of oxides and oxynitrides, this method's mean error, and its root-mean-square error in a change, were: density 1% low and 5% (45 cases); Young's modulus 18% low and 21% (29 cases); index 1% high and 3% (34 cases); dielectric constant κ 3% low and 37% (76 cases); Tauc gap 13% low and 23% (31 cases, and 1 with no value). Over amorphous materials of all sorts, they were 1% high and 2% for 50 bond lengths, and 1% high and 13% for 53 coordination numbers. No formation energy or thermal conductivity was compared.", "properties": {"density": {"bar": "met", "least_change_taken_as_resolved": "12%"}, "Young's modulus": {"bar": "missed, with an error in a change of 21% (23% among films), against a bar of 11% and 64% for predicting no change", "least_change_taken_as_resolved": "26%"}, "refractive index": {"bar": "missed, with an error in a change of 4.1% among films, against a bar of 3.5% and 19% for predicting no change", "least_change_taken_as_resolved": "7%"}, "dielectric constant κ": {"bar": "missed, with an error in a change of 37% (45% among films), against a bar of 15% and 90% for predicting no change", "least_change_taken_as_resolved": "57%"}, "Tauc gap": {"bar": "missed, with an error in a change of 23%, against a bar of 9% and 39% for predicting no change", "least_change_taken_as_resolved": "26%"}, "mean bond length": {"bar": "missed, with an error in a change of 2.7% among films, against a bar of 2% and 22% for predicting no change", "least_change_taken_as_resolved": "4%"}, "mean coordination number": {"bar": "missed, with an error in a change of 13% (15% among films), against a bar of 10% and 69% for predicting no change", "least_change_taken_as_resolved": "17%"}}}, "atoms_in_the_cell": {"K": 10, "O": 61, "Si": 28}, "density_g_per_cm3": 2.276, "youngs_modulus_gpa": 40.072, "mean_coordination": 4.632, "mean_bond_length_angstrom": 2.087, "formation_energy_ev_per_atom": -2.857, "static_dielectric_constant": 5.252, "refractive_index": 1.478, "tauc_gap_ev": 6.264, "bulk_modulus_gpa": 24.725, "shear_modulus_gpa": 16.291, "electronic_dielectric_constant": 2.157, "hse06_gap_between_levels_at_gamma_ev": 4.971, "failures": [], "structure_from_the_learned_potential": {"cubic_cell_side_angstrom": 11.718, "positions_angstrom": {"K": [[5.716, 8.356, 9.682], [7.284, 8.257, 4.514], [5.749, 3.864, 8.576], [3.435, 1.075, 5.538], [7.705, 5.999, 6.335], [5.964, 10.531, 2.487], [4.31, 4.722, 4.839], [0.468, 3.8, 3.217], [7.76, 3.302, 3.236], [10.15, 10.357, 5.184]], "O": [[2.596, 9.663, 5.169], [9.201, 6.891, 0.739], [7.487, 0.694, 5.63], [7.867, 7.829, 8.14], [3.965, 1.343, 8.465], [1.013, 9.452, 7.111], [2.738, 7.765, 3.363], [0.207, 1.143, 0.253], [8.119, 5.605, 10.33], [0.37, 8.374, 4.384], [3.262, 6.651, 1.036], [1.289, 9.25, 0.262], [0.476, 4.368, 7.314], [2.438, 11.576, 0.723], [2.409, 4.146, 1.737], [2.314, 1.696, 10.511], [8.44, 9.985, 0.439], [4.605, 10.674, 9.729], [0.029, 6.861, 0.411], [8.428, 10.043, 3.109], [1.388, 1.976, 8.043], [1.022, 2.47, 5.458], [3.421, 8.245, 7.358], [10.64, 2.342, 7.263], [7.88, 2.226, 7.806], [1.463, 5.214, 10.573], [5.247, 7.527, 2.532], [10.271, 11.396, 1.743], [4.92, 4.908, 2.03], [1.614, 10.083, 2.783], [3.081, 3.718, 9.026], [8.398, 10.104, 9.449], [3.38, 6.284, 9.086], [8.555, 3.175, 5.751], [8.532, 4.396, 0.9], [5.9, 10.353, 5.083], [8.017, 10.156, 6.821], [2.399, 5.982, 6.568], [6.665, 6.301, 0.737], [9.743, 2.17, 1.119], [9.186, 4.505, 8.047], [0.173, 5.849, 5.123], [10.479, 8.843, 1.821], [10.622, 9.658, 10.859], [3.657, 9.282, 1.413], [5.848, 2.843, 5.93], [10.258, 9.15, 7.853], [3.952, 4.742, 11.238], [5.02, 6.056, 7.01], [3.278, 10.87, 7.361], [11.176, 4.326, 0.44], [0.091, 6.973, 7.482], [9.696, 7.503, 5.088], [10.712, 5.696, 9.962], [9.504, 3.403, 10.394], [5.82, 11.581, 7.47], [10.893, 6.493, 2.861], [0.674, 8.518, 9.466], [6.987, 5.744, 3.448], [1.043, 11.095, 10.217], [9.572, 0.299, 10.973]], "Si": [[3.712, 7.78, 2.067], [2.231, 10.074, 1.279], [2.613, 9.527, 6.802], [2.951, 5.019, 9.994], [9.77, 3.536, 0.271], [0.786, 5.788, 6.632], [7.227, 2.169, 6.24], [9.203, 10.429, 10.779], [8.591, 9.202, 8.048], [9.336, 10.022, 1.851], [2.669, 2.143, 8.995], [1.801, 8.955, 3.956], [10.589, 7.284, 1.48], [3.534, 5.002, 1.111], [1.531, 0.531, 11.259], [4.469, 11.45, 8.395], [0.49, 9.612, 10.621], [6.035, 6.088, 2.26], [11.03, 7.081, 4.414], [6.731, 11.034, 6.22], [10.394, 0.767, 0.575], [9.389, 4.85, 9.608], [9.209, 3.045, 7.27], [3.633, 6.619, 7.472], [8.104, 5.843, 0.237], [0.5, 2.769, 6.903], [0.016, 8.505, 7.97], [0.046, 5.542, 11.203]]}}, "structure_relaxed_by_dft": {"cubic_cell_side_angstrom": 11.625, "positions_angstrom": {"K": [[5.656, 8.263, 9.693], [7.169, 8.218, 4.573], [5.691, 3.817, 8.433], [3.496, 0.997, 5.379], [7.62, 5.885, 6.182], [5.911, 10.45, 2.457], [3.991, 4.589, 4.719], [0.42, 3.72, 3.147], [7.519, 3.282, 3.113], [10.109, 10.296, 5.18]], "O": [[2.609, 9.528, 5.152], [9.148, 6.894, 0.656], [7.452, 0.669, 5.547], [7.776, 7.705, 8.05], [3.969, 1.356, 8.418], [1.02, 9.366, 7.089], [2.681, 7.641, 3.333], [0.169, 1.176, 0.247], [8.049, 5.623, 10.151], [0.347, 8.271, 4.392], [3.301, 6.528, 1.041], [1.255, 9.181, 0.299], [0.474, 4.301, 7.316], [2.396, 11.507, 0.768], [2.572, 4.034, 1.939], [2.313, 1.706, 10.464], [8.332, 9.9, 0.483], [4.553, 10.592, 9.697], [0.064, 6.841, 0.439], [8.337, 9.988, 3.162], [1.359, 1.902, 8.008], [1.138, 2.488, 5.414], [3.449, 8.18, 7.358], [10.567, 2.279, 7.108], [7.813, 2.246, 7.68], [1.492, 5.197, 10.525], [5.224, 7.484, 2.568], [10.151, 11.344, 1.752], [5.053, 4.857, 2.02], [1.6, 10.0, 2.813], [3.037, 3.699, 8.931], [8.261, 9.974, 9.389], [3.469, 6.216, 9.049], [8.504, 3.157, 5.608], [8.401, 4.42, 0.816], [5.747, 10.316, 5.061], [7.93, 10.045, 6.748], [2.357, 5.954, 6.559], [6.594, 6.398, 0.64], [9.596, 2.195, 1.084], [9.174, 4.499, 7.894], [0.139, 5.744, 5.099], [10.392, 8.802, 1.861], [10.503, 9.573, 10.784], [3.626, 9.188, 1.411], [5.79, 2.811, 5.763], [10.157, 9.085, 7.813], [3.95, 4.591, 11.191], [4.98, 5.954, 6.857], [3.274, 10.804, 7.313], [11.073, 4.321, 0.428], [0.039, 6.898, 7.44], [9.582, 7.428, 5.115], [10.653, 5.705, 9.855], [9.432, 3.416, 10.248], [5.818, 11.516, 7.455], [10.756, 6.423, 2.851], [0.665, 8.416, 9.426], [7.165, 5.818, 3.303], [1.023, 11.013, 10.148], [9.435, 0.3, 10.88]], "Si": [[3.693, 7.687, 2.066], [2.205, 9.998, 1.307], [2.622, 9.443, 6.783], [2.974, 4.963, 9.949], [9.652, 3.554, 0.23], [0.751, 5.716, 6.609], [7.177, 2.16, 6.106], [9.074, 10.33, 10.711], [8.49, 9.089, 7.98], [9.235, 9.963, 1.891], [2.65, 2.121, 8.937], [1.776, 8.841, 3.957], [10.499, 7.249, 1.481], [3.618, 4.888, 1.171], [1.502, 0.545, 11.193], [4.455, 11.372, 8.359], [0.466, 9.532, 10.559], [6.094, 6.115, 2.209], [10.897, 6.99, 4.41], [6.661, 10.954, 6.17], [10.262, 0.791, 0.567], [9.334, 4.865, 9.457], [9.159, 3.032, 7.131], [3.642, 6.55, 7.417], [8.024, 5.88, 0.15], [0.533, 2.719, 6.845], [0.0, 8.425, 7.932], [0.06, 5.54, 11.113]]}}, "run_times": ["melt and quench on the learned potential PET-MAD-S 1.6 (with VASP's single points, to correct its pressure), 6 runs (99 to 102 atoms): 3,376 to 11,395 s each on 4 vCPUs (AMD EPYC, Intel Xeon).", "r²SCAN+rVV10 relaxation in VASP, 6 runs (99 to 102 atoms): 504 to 870 s each on 16 vCPUs (AMD EPYC, Intel Xeon).", "r²SCAN response to a field in VASP, 4 runs (99 to 102 atoms): 1,040 to 2,027 s each on 16 vCPUs (AMD EPYC, Intel Xeon).", "r²SCAN+rVV10 force constants in VASP, 4 runs (99 to 102 atoms): 792 to 967 s each on 16 vCPUs (AMD EPYC).", "r²SCAN+rVV10 elastic constants in VASP, 6 runs (99 to 102 atoms): 895 to 1,965 s each on 16 vCPUs (AMD EPYC, Intel Xeon).", "HSE06 levels in VASP, 4 runs (99 to 102 atoms): 201 to 250 s each on 16 vCPUs (AMD EPYC, Intel Xeon).", "r²SCAN optical spectrum in VASP, 4 runs (99 to 102 atoms): 715 to 1,168 s each on 16 vCPUs (AMD EPYC, Intel Xeon).", "r²SCAN response to a field in VASP (again, by damped steps, as the Born charges had missed their sum rule), 2 runs (99 to 102 atoms): 2,316 to 2,918 s each on 16 vCPUs (AMD EPYC)."]}